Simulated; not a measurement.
{"material": "amorphous Hf₆₇Ti₂₃Nb₁₀ oxide", "nominal_atomic_percent": {"Hf": 21.97, "Nb": 3.28, "O": 67.21, "Ti": 7.54}, "how_its_cells_were_made": "The learned potential PET-MAD-S 1.6 cooled 6 melts of about 99 atoms (starting temperature 3900 to 4500 K) at 85 to 270 K/ps, with its pressure corrected to DFT's, to 45% of their starting temperature, and then to 300 K in a few ps. VASP, in r²SCAN+rVV10 without spin, then relaxed each glass's atoms and volume at 0 K. Springs kept the hot anions from pairing. So fast a quench leaves more disorder than a real glass has, and the composition may really crystallise or unmix.", "cell": "Number 1 of 6. One cell's values scatter about the glass's.", "atoms_in_the_cell": {"Hf": 22, "Nb": 4, "O": 68, "Ti": 7}, "structure": {"method": "A learned potential's quench, last relaxed in r²SCAN+rVV10 by our DFT code.", "cubic_cell_side_angstrom": 10.722, "positions_angstrom": {"Hf": [[6.32, 5.11, 4.19], [10.17, 0.57, 2.05], [1.9, 2.91, 9.63], [1.62, 7.6, 3.61], [9.48, 2.74, 7.36], [10.14, 10.34, 8.88], [0.31, 5.09, 1.82], [6.69, 8.34, 9.71], [3.57, 3.86, 1.3], [1.86, 7.94, 6.78], [5.01, 6.99, 1.7], [0.58, 6.43, 9.48], [10.53, 8.54, 0.92], [1.54, 4.59, 6.93], [4.36, 9.37, 3.93], [4.8, 3.16, 6.99], [9.1, 3.2, 3.77], [7.86, 8.17, 2.76], [10.52, 10.29, 5.56], [8.13, 5.69, 0.7], [3.1, 4.82, 4.32], [6.96, 0.84, 9.18]], "Nb": [[7.06, 0.72, 5.37], [5.06, 6.52, 6.61], [7.85, 8.44, 6.17], [4.87, 2.04, 3.67]], "O": [[1.92, 6.2, 5.39], [5.21, 5.96, 8.57], [8.36, 4.97, 4.63], [4.79, 3.66, 4.83], [2.87, 2.58, 7.64], [5.9, 8.61, 2.87], [8.11, 9.72, 9.58], [2.84, 8.65, 4.98], [1.09, 9.71, 7.41], [6.85, 1.2, 0.37], [10.65, 6.24, 3.68], [0.39, 3.43, 8.22], [8.39, 10.06, 4.96], [10.48, 8.3, 9.58], [10.44, 0.96, 7.03], [5.51, 9.99, 9.11], [5.35, 1.6, 5.73], [2.33, 7.52, 8.9], [6.93, 6.18, 2.61], [8.87, 1.4, 8.84], [6.92, 10.65, 7.15], [9.28, 9.23, 7.14], [6.37, 0.67, 3.6], [10.28, 4.26, 5.95], [8.79, 1.99, 2.05], [5.97, 2.34, 8.29], [5.75, 9.48, 5.47], [2.0, 3.42, 5.33], [8.26, 2.19, 5.63], [4.0, 8.04, 7.14], [6.24, 4.76, 6.62], [3.64, 10.72, 7.22], [7.72, 6.5, 9.5], [1.61, 0.7, 5.39], [6.57, 6.92, 5.47], [6.49, 8.0, 7.61], [10.22, 1.13, 4.11], [3.66, 5.0, 6.77], [8.66, 7.66, 4.57], [8.97, 9.66, 2.1], [2.14, 5.6, 2.74], [3.49, 8.0, 2.6], [4.5, 6.28, 4.77], [5.11, 2.44, 1.83], [3.71, 2.88, 10.32], [9.09, 4.52, 2.14], [1.52, 3.74, 0.76], [6.92, 3.24, 3.4], [1.35, 1.16, 2.32], [6.98, 7.64, 0.84], [3.76, 0.54, 3.71], [1.29, 1.0, 9.05], [4.74, 7.84, 10.48], [6.94, 4.08, 0.45], [8.67, 6.62, 6.87], [10.0, 5.29, 10.58], [8.34, 4.11, 8.29], [0.42, 8.38, 5.27], [0.78, 9.11, 2.58], [3.06, 2.98, 3.13], [0.32, 3.45, 3.28], [3.86, 5.67, 0.44], [1.04, 6.91, 0.76], [0.53, 6.41, 7.4], [9.29, 7.15, 1.64], [10.52, 10.54, 0.19], [2.15, 4.99, 9.06], [4.73, 5.07, 2.67]], "Ti": [[1.43, 1.99, 3.89], [7.53, 5.57, 7.91], [1.99, 0.81, 7.29], [7.02, 2.61, 1.44], [9.75, 6.0, 5.26], [3.76, 6.53, 9.55], [5.09, 9.7, 7.33]]}}, "density": {"method": "The volume that VASP's r²SCAN+rVV10 gave after the learned potential's quench.", "known_error": "It was 4% from the measured density (root mean square) in 45 oxide glasses and dense films.", "g_per_cm3": 7.71}, "thermal_conductivity": {"method": "Calculated by the harmonic theory of Allen and Feldman, in r²SCAN+rVV10 without spin, by our plane-wave PAW DFT code. That relaxed the cell's atoms again at its volume, to 0.003 eV/Å, and found its force constants by perturbation theory, at 500 eV and Γ. They were interpolated to 4×4×4 wavevectors, with the long-ranged forces of the Born charges. A mode's diffusivity sums its couplings to the others by the heat flux, and we gave that sum's delta function a Gaussian's standard deviation of 1.2 meV, which is four spacings of the lower half of the modes. The modes have Bose–Einstein statistics, and the structure is frozen at every temperature. Anharmonicity, the long free paths of sound waves, any electrons' heat and a film's interfaces are left out.", "known_error": "It usually reads low, and it failed its check on films. For about 55 bulk oxide glasses at room temperature, it gave a median 0.8 of the measured value, and 0.65 to 1.1 for eight in ten. About a quarter of those were measured as diffusivities, which we multiplied by our own heat capacities. For 19 oxide and nitride films the median was 0.8 too, but that range was 0.5 to 1.6, and it predicted the changes between one laboratory's films no better than assuming none. In–Zn and In–Ga–Zn oxides read 0.45 to 0.75, and no oxide of Hf or Zr could be checked. Other temperatures are nearly unchecked, and the cold values can be much lower still, as Si₃N₄'s was at 100 K.", "at_300_k_w_per_m_k": 0.881, "along_x_y_and_z_at_300_k_w_per_m_k": [0.95, 0.826, 0.867], "by_temperature_w_per_m_k": {"100 K": 0.404, "150 K": 0.576, "200 K": 0.711, "250 K": 0.81, "300 K": 0.881, "400 K": 0.971, "500 K": 1.02, "600 K": 1.05}}, "dielectric_response": {"method": "Perturbation theory in r²SCAN+rVV10 by our DFT code, on a shifted 2×2×2 mesh, with the ions' part from the harmonic modes at Γ. One soft mode can dominate that part in a cell.", "known_error": "These weren't themselves checked against measurements. In 356 oxide cells both constants were a median 2% above those of a method in VASP, whose static constant erred by about 25% against measured oxides. That one was 1.6 to 1.8 times too high for five of nine films with much La or Zr, and only 0.4 to 0.6 of the four highest measured constants, those of Nb₂O₅, SrTa₂O₆, LaLuO₃ and a bismuth borate.", "electronic_dielectric_constant": 4.7, "static_dielectric_constant": 21.1, "mean_born_charges_e": {"Hf": 5.14, "Nb": 5.79, "O": -2.51, "Ti": 4.91}}, "notes_on_the_results": {"remarks": ["1 of the 6 melts showed Bragg peaks at first, and ended amorphous only when cooled again, faster."]}, "run_times": ["r²SCAN+rVV10 relaxation, perturbation theory with a field and Allen–Feldman sums in our DFT code (101 atoms): 642 s on 16 vCPUs (AMD EPYC)."]}